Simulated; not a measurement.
{"material": "amorphous SiO₂/largely crystalline HfO₂ with an oxide layer of 50% Hg and 50% Sn", "family": "dipole layers between amorphous silica and largely crystalline hafnia", "design": {"dopant": "Hg", "codopant": "Sn", "share": 50}, "added_cations_1e14_per_cm2": {"Hg": 3.63, "Sn": 3.63}, "method": "Learned potentials made this structure. NEP89 quenched the two films, and PET-MAD relaxed them, and then, with every mass set to 25 u, melted the middle of the stack at 5000 K, held it at 3200 K for 4.5 ps, cooled it to 1400 K in 9 ps and then to 100 K, and relaxed it. r²SCAN at 500 eV (PAW, Γ point, dipole correction) then relaxed it for up to 12 steps, towards 0.12 eV/Å. Atoms tagged 0 stayed where the potentials put them, and those tagged 2 moved as one body. The undoped stacks' and crystalline oxides' values were calculated beforehand in the DFT code, with the same PAW files. A threshold shift is the vacuum step of a blank, which is the same stack with a layer of HfO₂, less this stack's.", "check_against_measurements": "This method missed its check: for six elements, differences between mean shifts were 0.32 V off, where 0.25 was allowed and predicting no change gives 0.44. That supports a large change's direction, and not its size. The other quantities are unchecked. No measured shift was compared for Hg. No measured shift was compared for Sn.", "limits": "There is no silicon channel, gate metal or fixed charge, and the layer was put at the interface by hand. The potentials have no explicit long-range electrostatics. PET-MAD's energies favour large dipoles more than r²SCAN's do, so it probably exaggerates differences between layers. The slab's free faces can set its gap. The melt's height is fixed by an assumed volume for each oxide, which the added thickness mostly repeats.", "note": "This is one small glass. Its step scatters from glass to glass by 0.6 to 1.2 V, depending on the layer, so only the mean of many is a prediction. A state's shares are as the DFT code divides it among the atoms, and another division would give other shares.", "zero_of_the_shifts": "The blank only adds HfO₂ to HfO₂, which should shift nothing, yet its vacuum step lies 0.26 ± 0.05 V from that of the stack with no layer, for an unknown cause. So the zero of these shifts is unsure by about that much, and those from the blank were mostly more negative than the measured ones.", "threshold_shift_of_all_cells_V": {"mean": -0.387, "standard_error": 0.074, "cells": 104, "mean_from_the_stack_with_no_layer": -0.126}, "r2SCAN": {"vacuum_step_hafnia_less_silica_eV": -1.115, "slab_gap_eV": 2.463, "highest_filled_state_shares": {"O": 0.89, "Si": 0.0, "Hf": 0.04, "Sn": 0.0, "Hg": 0.07}, "lowest_empty_state_shares": {"O": 0.55, "Si": 0.01, "Hf": 0.04, "Sn": 0.15, "Hg": 0.25}, "threshold_shift_V": -0.829, "largest_force_left_eV_per_angstrom": 0.253, "dopants": {"Hg": {"effective_coordination_number": 2.36, "oxygen_bond_angstrom": 2.041, "share_of_its_oxygens_on_Si": 0.3, "share_of_its_oxygens_on_Hf": 0.6}, "Sn": {"effective_coordination_number": 4.75, "oxygen_bond_angstrom": 2.017, "share_of_its_oxygens_on_Si": 0.37, "share_of_its_oxygens_on_Hf": 0.58}}, "Si_O_Si_bridges": 43, "oxygens_on_one_Si": 10, "O_O_bonds": 0}, "structure_from_the_learned_potentials": {"cell_angstrom": [10.5, 10.5, 29.0], "elements": "O O O O O Si Si O Si Si Si Si O O O O O O Si O O O Si O Si Si O Si Si O O O O O O Si O O O O Si O O O O Si Si Si O O O Si Si Si O O O O O O O Si O O O Si O O Si Si O O Hf Hf O Hf Hf O Hf O O O O O Hf O O O O Hf O O Hf Hf Hf Hf Hf O Hf O O Hf Hf O O O O O O O O Hf O O Hf O Hf O O O O O Hf O O Hf O O O O O Hf O O O O Hf O Hf O O O Hf O Sn O O Hg O O O O O O O Hg Sn Sn O O Hg Hg Sn O", "tags": "11100010101011010011110001001100010111001110101101010011110111000111000021212112221112111112212111112221211122222222222121111112212221112112122211111111111111111111", "positions_angstrom": [[7.281, 0.619, 9.682], [0.949, 7.937, 9.344], [9.569, 9.088, 13.012], [3.056, 2.138, 5.199], [9.836, 2.84, 7.492], [6.588, 8.017, 8.448], [8.392, 8.042, 13.467], [6.633, 6.939, 7.244], [2.548, 8.218, 9.15], [5.746, 5.693, 6.756], [7.123, 3.942, 12.171], [9.728, 3.36, 5.937], [9.352, 9.699, 10.381], [3.955, 1.204, 13.907], [7.892, 8.933, 8.294], [2.702, 1.119, 11.506], [4.562, 0.267, 6.366], [6.863, 2.815, 7.432], [7.777, 6.62, 10.724], [0.972, 3.214, 11.74], [7.494, 2.651, 11.316], [6.566, 7.379, 9.935], [1.737, 2.535, 6.032], [1.404, 1.349, 7.109], [3.181, 6.99, 6.612], [0.143, 6.552, 9.668], [0.522, 5.616, 8.441], [4.098, 9.515, 7.233], [9.41, 10.254, 11.919], [4.146, 9.453, 12.524], [2.936, 9.624, 8.384], [5.341, 8.984, 8.122], [10.031, 4.957, 6.062], [0.145, 0.778, 12.031], [1.696, 6.51, 6.21], [1.19, 1.685, 11.178], [3.142, 8.144, 10.611], [2.598, 7.496, 13.162], [3.284, 7.019, 8.246], [5.412, 4.876, 8.118], [4.005, 0.587, 12.414], [0.694, 1.651, 9.603], [7.875, 4.236, 13.498], [1.871, 3.975, 6.801], [2.912, 4.797, 11.178], [6.883, 3.196, 5.837], [2.037, 6.542, 14.354], [1.461, 4.757, 11.847], [3.531, 8.483, 6.11], [1.329, 5.266, 13.432], [0.426, 2.668, 5.077], [3.73, 7.944, 12.095], [5.512, 3.273, 8.232], [0.095, 1.511, 8.064], [9.028, 6.68, 9.713], [8.234, 7.047, 12.18], [0.517, 5.811, 11.054], [8.924, 7.253, 14.76], [6.562, 4.777, 5.707], [5.393, 0.998, 11.629], [7.932, 0.36, 12.219], [8.496, 10.186, 9.085], [9.449, 0.382, 7.966], [4.343, 6.039, 6.032], [8.344, 2.953, 5.229], [6.934, 1.136, 11.201], [5.214, 3.246, 9.836], [4.827, 6.716, 11.936], [0.892, 5.282, 6.902], [4.426, 1.811, 5.99], [4.299, 2.592, 7.413], [5.72, 2.302, 5.142], [7.416, 1.731, 23.493], [0.406, 2.58, 19.879], [2.163, 0.588, 23.913], [0.49, 7.95, 19.817], [3.916, 1.738, 23.493], [5.64, 9.357, 20.31], [9.156, 0.022, 18.383], [2.16, 5.841, 23.921], [0.413, 2.991, 21.914], [9.163, 8.281, 23.862], [2.166, 4.109, 20.322], [0.502, 9.186, 18.169], [3.939, 2.771, 19.737], [5.668, 0.587, 23.916], [1.989, 2.818, 15.735], [9.114, 4.137, 20.158], [2.152, 1.547, 19.838], [7.42, 2.822, 19.807], [3.215, 5.902, 15.258], [0.411, 5.516, 22.106], [3.911, 6.991, 23.49], [2.231, 0.028, 18.37], [9.164, 9.649, 22.384], [2.24, 5.39, 18.701], [7.507, 8.001, 19.782], [5.693, 4.014, 20.27], [9.31, 5.387, 18.405], [9.192, 6.79, 19.996], [9.161, 5.839, 23.923], [0.412, 1.734, 23.494], [5.665, 9.652, 22.388], [9.169, 1.559, 20.005], [5.663, 5.843, 23.92], [2.129, 9.351, 20.196], [5.879, 6.913, 19.698], [3.62, 3.977, 18.212], [7.416, 0.266, 22.095], [5.663, 3.03, 23.868], [9.164, 3.026, 23.876], [2.162, 9.655, 22.384], [2.16, 8.282, 23.856], [0.412, 8.242, 21.903], [7.414, 6.988, 23.493], [0.412, 0.269, 22.098], [9.163, 4.398, 22.401], [7.423, 2.989, 21.914], [5.659, 8.284, 23.862], [3.983, 9.352, 18.333], [3.914, 8.243, 21.904], [0.536, 3.92, 18.354], [0.211, 2.882, 16.546], [2.206, 6.814, 20.15], [8.942, 2.306, 15.721], [3.601, 1.63, 15.88], [3.789, 6.584, 18.203], [7.418, 8.238, 21.906], [3.912, 5.516, 22.107], [7.613, 1.511, 18.103], [3.917, 0.269, 22.1], [5.663, 4.404, 22.398], [2.165, 3.029, 23.868], [5.499, 3.95, 12.516], [0.301, 1.371, 17.982], [3.939, 1.414, 18.054], [0.411, 6.99, 23.49], [6.9, 8.592, 13.676], [4.032, 7.92, 19.777], [9.162, 0.582, 23.914], [9.26, 9.372, 20.146], [7.415, 5.515, 22.107], [2.16, 4.402, 22.397], [3.915, 2.991, 21.911], [7.138, 2.54, 16.448], [5.789, 0.671, 16.434], [7.296, 9.463, 18.381], [9.569, 5.06, 14.36], [7.476, 4.1, 17.97], [5.717, 1.583, 19.871], [8.47, 7.029, 17.565], [0.999, 7.263, 15.333], [5.394, 3.216, 15.869], [2.472, 0.147, 16.377], [9.17, 9.747, 16.475], [5.58, 5.324, 18.015], [4.819, 4.963, 10.889], [5.612, 0.095, 18.53], [7.089, 5.128, 10.949], [9.938, 4.763, 16.435], [6.492, 9.824, 15.138], [4.606, 4.75, 14.328], [9.952, 7.936, 16.44], [0.556, 6.553, 18.169]]}, "structure_after_r2SCAN": {"cell_angstrom": [10.5, 10.5, 29.0], "elements": "O O O O O Si Si O Si Si Si Si O O O O O O Si O O O Si O Si Si O Si Si O O O O O O Si O O O O Si O O O O Si Si Si O O O Si Si Si O O O O O O O Si O O O Si O O Si Si O O Hf Hf O Hf Hf O Hf O O O O O Hf O O O O Hf O O Hf Hf Hf Hf Hf O Hf O O Hf Hf O O O O O O O O Hf O O Hf O Hf O O O O O Hf O O Hf O O O O O Hf O O O O Hf O Hf O O O Hf O Sn O O Hg O O O O O O O Hg Sn Sn O O Hg Hg Sn O", "tags": "11100010101011010011110001001100010111001110101101010011110111000111000021212112221112111112212111112221211122222222222121111112212221112112122211111111111111111111", "positions_angstrom": [[7.382, 0.666, 9.693], [0.914, 7.934, 9.311], [9.623, 8.984, 12.963], [3.056, 2.138, 5.199], [9.836, 2.84, 7.492], [6.588, 8.017, 8.448], [8.543, 7.796, 13.29], [6.633, 6.939, 7.244], [2.516, 8.214, 9.131], [5.746, 5.693, 6.756], [7.047, 3.974, 12.138], [9.728, 3.36, 5.937], [9.377, 9.647, 10.368], [4.267, 1.025, 13.854], [7.892, 8.933, 8.294], [2.758, 1.042, 11.538], [4.562, 0.267, 6.366], [6.863, 2.815, 7.432], [7.794, 6.518, 10.596], [1.027, 3.145, 11.652], [7.573, 2.627, 11.468], [6.592, 7.387, 9.929], [1.737, 2.535, 6.032], [1.404, 1.349, 7.109], [3.181, 6.99, 6.612], [0.122, 6.541, 9.652], [0.522, 5.616, 8.441], [4.098, 9.515, 7.233], [9.453, 10.186, 11.907], [4.295, 9.365, 12.418], [2.936, 9.624, 8.384], [5.341, 8.984, 8.122], [10.031, 4.957, 6.062], [0.19, 0.709, 12.022], [1.696, 6.51, 6.21], [1.245, 1.606, 11.16], [3.063, 8.165, 10.602], [2.712, 7.456, 13.123], [3.284, 7.019, 8.246], [5.412, 4.876, 8.118], [4.123, 0.49, 12.34], [0.724, 1.571, 9.591], [7.788, 4.562, 13.389], [1.871, 3.975, 6.801], [2.846, 4.762, 10.787], [6.883, 3.196, 5.837], [2.304, 6.303, 14.186], [1.521, 4.692, 11.691], [3.531, 8.483, 6.11], [1.65, 5.084, 13.268], [0.426, 2.668, 5.077], [3.786, 7.883, 12.002], [5.512, 3.273, 8.232], [0.095, 1.511, 8.064], [9.005, 6.591, 9.542], [8.485, 6.874, 11.976], [0.497, 5.783, 11.035], [9.057, 7.035, 14.6], [6.562, 4.777, 5.707], [5.454, 0.949, 11.51], [7.972, 0.29, 12.233], [8.526, 10.168, 9.084], [9.449, 0.382, 7.966], [4.343, 6.039, 6.032], [8.344, 2.953, 5.229], [7.011, 1.132, 11.213], [5.263, 3.18, 9.819], [4.822, 6.649, 11.757], [0.892, 5.282, 6.902], [4.426, 1.811, 5.99], [4.299, 2.592, 7.413], [5.72, 2.302, 5.142], [8.098, 1.114, 23.215], [1.05, 2.012, 19.594], [2.845, -0.03, 23.634], [1.161, 7.35, 19.546], [4.597, 1.12, 23.214], [6.254, 8.779, 20.029], [9.799, -0.471, 18.224], [2.842, 5.224, 23.642], [1.094, 2.374, 21.636], [9.845, 7.664, 23.584], [2.875, 3.507, 20.008], [1.06, 8.638, 17.921], [4.593, 2.166, 19.461], [6.35, -0.03, 23.638], [2.482, 2.482, 15.515], [9.782, 3.551, 19.855], [2.765, 0.943, 19.596], [8.077, 2.273, 19.541], [3.565, 5.78, 15.046], [1.092, 4.899, 21.828], [4.593, 6.374, 23.212], [2.823, -0.564, 18.133], [9.846, 9.031, 22.105], [2.9, 4.75, 18.392], [8.189, 7.433, 19.506], [6.327, 3.43, 19.953], [9.996, 4.869, 18.185], [9.841, 6.2, 19.778], [9.843, 5.222, 23.645], [1.094, 1.117, 23.215], [6.346, 9.035, 22.109], [9.839, 0.966, 19.827], [6.345, 5.226, 23.641], [2.799, 8.731, 19.914], [6.558, 6.352, 19.486], [4.156, 3.191, 17.766], [8.097, -0.351, 21.817], [6.344, 2.412, 23.589], [9.846, 2.408, 23.597], [2.844, 9.038, 22.106], [2.842, 7.665, 23.578], [1.094, 7.625, 21.625], [8.095, 6.371, 23.214], [1.094, -0.348, 21.819], [9.844, 3.781, 22.122], [8.104, 2.372, 21.636], [6.341, 7.666, 23.584], [4.598, 8.676, 18.006], [4.596, 7.626, 21.626], [1.142, 3.356, 18.045], [0.73, 2.317, 16.272], [2.928, 6.208, 19.831], [9.473, 1.887, 15.275], [4.1, 1.362, 15.824], [4.539, 5.859, 17.939], [8.1, 7.621, 21.628], [4.594, 4.898, 21.829], [8.465, 1.125, 17.824], [4.598, -0.348, 21.822], [6.345, 3.786, 22.12], [2.847, 2.411, 23.589], [5.452, 3.938, 12.477], [0.927, 0.839, 17.74], [4.57, 0.724, 17.944], [1.093, 6.373, 23.211], [6.993, 8.248, 13.402], [4.699, 7.288, 19.509], [9.844, -0.035, 23.635], [9.908, 8.77, 19.915], [8.097, 4.898, 21.828], [2.842, 3.784, 22.118], [4.597, 2.374, 21.632], [7.755, 2.001, 16.195], [6.4, 0.312, 16.301], [7.942, 8.983, 18.151], [9.364, 4.542, 14.573], [8.062, 3.614, 17.647], [6.44, 1.004, 19.546], [9.102, 6.58, 17.402], [1.268, 6.904, 15.251], [6.04, 2.685, 15.448], [3.032, -0.203, 16.174], [9.718, 9.536, 16.228], [6.312, 4.798, 17.732], [4.764, 4.862, 10.854], [6.187, -0.548, 18.31], [7.054, 5.066, 10.836], [10.502, 4.259, 16.169], [6.694, 9.529, 14.816], [4.995, 4.4, 14.934], [10.228, 7.678, 16.112], [1.23, 5.904, 18.03]]}, "run_times": ["melt and quench of 2 cells with the learned potential PET-MAD, 64 runs (164 atoms): 2,399 to 5,592 s each on 4 vCPUs (AMD EPYC, Intel Xeon).", "r²SCAN relaxation, 123 runs (164 atoms): 128 to 1,615 s each on 16 vCPUs (AMD EPYC, Intel Xeon).", "HSE06 single point, 4 runs (164 atoms): 412 to 1,012 s each on 16 vCPUs (AMD EPYC, Intel Xeon)."]}